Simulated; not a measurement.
{"material": "ScGa on 3C-SiC(110)", "family": "contacts to silicon carbide", "design": {"semiconductor": "3C-SiC", "face": "(110)", "contact": "ScGa"}, "name": "ScGa on 3C-SiC(110)", "semiconductor": "3C-SiC", "semiconductor_face": "(110)", "contact": "ScGa", "contact_structure": "relaxed from COD 2310243", "contact_space_group": "Cmcm", "spin": "none, so any magnetic order is left out", "terminating_element": null, "segregated_element": null, "method": "Periodic cells of alternating semiconductor and contact, each with two interfaces and its own orientation of the contact, which takes the strain. The learned potential PET-MAD chose each cell's endings and arrangement. Our DFT code then relaxed all but the semiconductor's middle in r²SCAN (PAW, 480 eV). A barrier joins r²SCAN's Fermi level to the bulk's HSE06 band edges through the electrostatic potential in that middle, with spin–orbit coupling in the valence edge. It and the interface energy are means of the cell's two interfaces. The interface energy is against the bulk semiconductor and the strained contact, whose strain energy is the learned potential's, at the chemical potentials given, which are in the middle of any range that is left free, and against the pure element for any added atoms. That with no reservoir has each cell at the potentials that favour it least, of those that the two crystals allow. A relaxation has settled once its forces are under 0.12 eV/Å and the next step promises under 0.03 eV, or once they are under 0.35 eV/Å and two steps have gained under 0.03 eV.", "check_against_measurements": {"summary": "This method failed its comparison with measurements on such contacts. Against 8 published barriers of cleanly laid or reacted contacts on bare 6H-SiC, it was 0.39 eV off (root mean square), and 0.18 eV too high on average. Seven more, on oxygen-covered 3C-SiC, were 0.71 eV too low. Over all 15, the difference between two contacts was 0.51 eV off, which is worse than the 0.41 eV of predicting none, and had the right sign in only 12 of 23 pairs that differ by 0.2 eV or more. Most compounds, and interface energies, are unchecked. The calculated gaps are 0.11 to 0.14 eV under the measured ones in Hara's thesis (Kyoto University). So these values are this method's, and aren't known to be a real contact's.", "properties": {}}, "notes": ["with one cell, the barrier is that of the arrangement found, and another search could give a different one", "every interface is clean and at 0 K; the search lets the outer 3 to 4 Å of each crystal mix, which for a reactive metal can take up most or all of the contact, as that may be only 11 Å thick", "the search is short and can miss the lowest arrangement, and the barriers have no image lowering or band bending", "the k-mesh is shifted to leave out the zone's centre, so states at a band's very edge aren't sampled; a negative barrier means that the Fermi level lies in the band, and its size is rough", "VASP supplied the band edges' small steps from the k-mesh to the true extrema, and the spin–orbit shift"], "electron_barrier_eV": 0.32, "hole_barrier_eV": 1.9, "hse06_band_gap_eV": 2.22, "interface_energy_J_per_m2": 1.38, "interface_energy_with_no_reservoir_J_per_m2": 2.08, "values_are": "means over the cells", "cells_without_a_result": 0, "barrier_standard_error_eV": 0.27, "barrier_standard_error_is": "from the 0.27 eV by which such a contact's cells usually scatter", "chemical_potentials_against_the_elements_eV": {"Si": -0.36, "C": -0.36, "Sc": -0.7, "Ga": -0.7}, "cells": [{"contact_face": "(110)", "contact_strains_percent": [-2.5, -2.6], "area_angstrom2": 40.2, "formula": "C37Ga12Sc16Si39", "electron_barrier_eV": 0.32, "hole_barrier_eV": 1.9, "interface_energy_J_per_m2": 1.38, "k_mesh": [6, 4, 1], "largest_force_eV_per_angstrom": 0.096, "relaxation_settled": true, "thickest_mixed_layer_angstrom": 0.0, "contact_atoms": 28, "contact_atoms_over_3.6_angstrom_from_the_semiconductors": 18, "structure_from_the_learned_potential": {"lattice_angstrom": [[3.079, 4.354, 0.0], [-6.157, 4.354, 0.0], [-0.601, 0.273, 33.591]], "species": ["Ga", "Ga", "Ga", "Ga", "Sc", "Sc", "Sc", "Sc", "Si", "C", "C", "Si", "Si", "C", "Si", "C", "Si", "C", "Si", "Si", "C", "Si", "C", "Si", "C", "Si", "C", "Si", "C", "Si", "C", "Si", "C", "Si", "C", "Si", "C", "Si", "C", "Si", "C", "Si", "C", "Si", "C", "Si", "C", "Si", "C", "Si", "C", "Si", "C", "Si", "C", "Si", "C", "Si", "C", "Si", "C", "Si", "C", "Si", "C", "Si", "C", "C", "Si", "Si", "Si", "C", "C", "Si", "C", "C", "C", "Si", "Si", "Si", "Si", "C", "Si", "C", "Sc", "Sc", "Sc", "Sc", "Ga", "Ga", "Ga", "Ga", "Sc", "Sc", "Sc", "Sc", "Ga", "Ga", "Ga", "Ga", "Sc", "Sc", "Sc", "Sc"], "cartesian_positions_angstrom": [[-5.725, 4.677, -12.464], [-2.749, 2.627, -12.377], [1.054, 4.587, -12.03], [-2.129, 6.712, -11.811], [-0.332, 2.428, -10.852], [-3.617, 4.629, -10.459], [-0.401, 5.537, -9.952], [2.367, 3.94, -9.659], [1.168, 1.792, -8.597], [-0.002, 3.36, -8.612], [-3.177, 3.278, -8.529], [-1.553, 2.271, -8.44], [-1.848, 6.898, -8.236], [-1.575, 5.461, -6.969], [0.0, 4.362, -7.005], [1.574, 5.404, -6.961], [-3.095, 4.343, -6.973], [-4.615, 5.449, -6.879], [-6.086, 4.315, -6.851], [-1.533, 6.52, -5.376], [-3.074, 3.257, -5.412], [-4.629, 6.546, -5.375], [-3.081, 7.594, -5.348], [-1.532, 2.171, -5.393], [-0.009, 3.285, -5.432], [-3.079, 4.354, -3.848], [-1.539, 5.442, -3.848], [-6.157, 4.354, -3.848], [-4.618, 5.442, -3.848], [0.0, 4.354, -3.848], [-1.539, 1.088, -3.848], [-1.539, 6.531, -2.309], [-3.079, 3.265, -2.309], [-4.618, 6.531, -2.309], [-3.079, 7.619, -2.309], [-1.539, 2.177, -2.309], [0.0, 3.265, -2.309], [-3.079, 4.354, -0.77], [-1.539, 5.442, -0.77], [-6.157, 4.354, -0.77], [-4.618, 5.442, -0.77], [0.0, 4.354, -0.77], [-1.539, 1.088, -0.77], [-1.539, 6.531, 0.77], [-3.079, 3.265, 0.77], [-4.618, 6.531, 0.77], [-3.079, 7.619, 0.77], [-1.539, 2.177, 0.77], [0.0, 3.265, 0.77], [-3.079, 4.354, 2.309], [-1.539, 5.442, 2.309], [-6.157, 4.354, 2.309], [-4.618, 5.442, 2.309], [0.0, 4.354, 2.309], [-1.539, 1.088, 2.309], [-1.539, 6.531, 3.848], [-3.079, 3.265, 3.848], [-4.618, 6.531, 3.848], [-3.079, 7.619, 3.848], [-1.539, 2.177, 3.848], [0.0, 3.265, 3.848], [-3.078, 4.352, 5.399], [-1.538, 5.445, 5.396], [-6.158, 4.346, 5.397], [-4.615, 5.43, 5.386], [-0.0, 4.358, 5.368], [-1.543, 1.089, 5.39], [-0.001, 3.24, 6.878], [-4.612, 6.515, 6.913], [-1.549, 2.19, 6.918], [-1.53, 6.526, 6.939], [-3.076, 7.606, 6.956], [-3.085, 3.283, 6.978], [0.068, 4.308, 8.389], [-1.541, 1.089, 8.421], [-1.504, 5.404, 8.499], [-4.657, 5.458, 8.501], [3.062, 4.34, 8.52], [-3.078, 4.364, 8.547], [1.22, 2.527, 9.776], [-1.545, 6.633, 9.97], [-3.175, 7.632, 10.081], [-1.917, 1.779, 10.136], [-3.07, 3.367, 10.161], [-0.708, 3.898, 11.233], [-3.462, 5.554, 11.47], [-0.439, 0.413, 11.996], [-3.427, 2.461, 12.387], [1.195, 2.703, 13.378], [-1.929, 4.775, 13.574], [-4.438, 4.63, 13.932], [-1.188, 2.432, 13.996], [-2.77, 6.905, 15.145], [0.356, 4.709, 15.145], [0.424, 1.552, 16.156], [-2.695, 3.73, 16.129], [1.997, 3.817, 17.277], [-1.07, 5.982, 17.275], [-3.492, 5.824, 17.868], [-0.433, 3.648, 17.864], [-4.976, 3.71, 18.979], [-1.911, 1.577, 19.023], [1.264, 2.735, 19.977], [-1.864, 4.931, 20.033]]}, "structure_relaxed_in_r2scan": {"lattice_angstrom": [[3.079, 4.354, 0.0], [-6.157, 4.354, 0.0], [-0.601, 0.28, 33.531]], "species": ["Ga", "Ga", "Ga", "Ga", "Sc", "Sc", "Sc", "Sc", "Si", "C", "C", "Si", "Si", "C", "Si", "C", "Si", "C", "Si", "Si", "C", "Si", "C", "Si", "C", "Si", "C", "Si", "C", "Si", "C", "Si", "C", "Si", "C", "Si", "C", "Si", "C", "Si", "C", "Si", "C", "Si", "C", "Si", "C", "Si", "C", "Si", "C", "Si", "C", "Si", "C", "Si", "C", "Si", "C", "Si", "C", "Si", "C", "Si", "C", "Si", "C", "C", "Si", "Si", "Si", "C", "C", "Si", "C", "C", "C", "Si", "Si", "Si", "Si", "C", "Si", "C", "Sc", "Sc", "Sc", "Sc", "Ga", "Ga", "Ga", "Ga", "Sc", "Sc", "Sc", "Sc", "Ga", "Ga", "Ga", "Ga", "Sc", "Sc", "Sc", "Sc"], "cartesian_positions_angstrom": [[-5.754, 4.652, -12.43], [-2.764, 2.593, -12.375], [1.023, 4.569, -12.019], [-2.136, 6.678, -11.804], [-0.334, 2.397, -10.851], [-3.63, 4.606, -10.491], [-0.389, 5.524, -9.906], [2.377, 3.901, -9.713], [1.195, 1.791, -8.61], [0.008, 3.369, -8.619], [-3.18, 3.27, -8.519], [-1.545, 2.27, -8.453], [-1.874, 6.909, -8.247], [-1.584, 5.468, -6.965], [0.001, 4.374, -7.007], [1.572, 5.422, -6.946], [-3.096, 4.342, -6.98], [-4.613, 5.453, -6.877], [-6.083, 4.329, -6.861], [-1.535, 6.519, -5.382], [-3.075, 3.258, -5.405], [-4.624, 6.55, -5.384], [-3.08, 7.6, -5.345], [-1.528, 2.174, -5.395], [-0.008, 3.29, -5.425], [-3.079, 4.354, -3.848], [-1.539, 5.442, -3.848], [-6.157, 4.354, -3.848], [-4.618, 5.442, -3.848], [0.0, 4.354, -3.848], [-1.539, 1.088, -3.848], [-1.539, 6.531, -2.309], [-3.079, 3.265, -2.309], [-4.618, 6.531, -2.309], [-3.079, 7.619, -2.309], [-1.539, 2.177, -2.309], [0.0, 3.265, -2.309], [-3.079, 4.354, -0.77], [-1.539, 5.442, -0.77], [-6.157, 4.354, -0.77], [-4.618, 5.442, -0.77], [0.0, 4.354, -0.77], [-1.539, 1.088, -0.77], [-1.539, 6.531, 0.77], [-3.079, 3.265, 0.77], [-4.618, 6.531, 0.77], [-3.079, 7.619, 0.77], [-1.539, 2.177, 0.77], [0.0, 3.265, 0.77], [-3.079, 4.354, 2.309], [-1.539, 5.442, 2.309], [-6.157, 4.354, 2.309], [-4.618, 5.442, 2.309], [0.0, 4.354, 2.309], [-1.539, 1.088, 2.309], [-1.539, 6.531, 3.848], [-3.079, 3.265, 3.848], [-4.618, 6.531, 3.848], [-3.079, 7.619, 3.848], [-1.539, 2.177, 3.848], [0.0, 3.265, 3.848], [-3.078, 4.355, 5.404], [-1.536, 5.447, 5.392], [-6.158, 4.348, 5.403], [-4.616, 5.434, 5.383], [0.001, 4.358, 5.376], [-1.542, 1.092, 5.39], [-0.002, 3.247, 6.884], [-4.617, 6.513, 6.92], [-1.544, 2.194, 6.928], [-1.526, 6.527, 6.942], [-3.077, 7.605, 6.951], [-3.083, 3.288, 6.974], [0.076, 4.322, 8.407], [-1.535, 1.096, 8.422], [-1.502, 5.423, 8.491], [-4.662, 5.46, 8.498], [3.06, 4.334, 8.528], [-3.073, 4.376, 8.553], [1.202, 2.527, 9.796], [-1.532, 6.634, 9.99], [-3.181, 7.619, 10.071], [-1.89, 1.784, 10.155], [-3.054, 3.378, 10.172], [-0.703, 3.877, 11.277], [-3.439, 5.566, 11.455], [-0.428, 0.408, 12.01], [-3.435, 2.455, 12.399], [1.184, 2.708, 13.366], [-1.936, 4.78, 13.578], [-4.438, 4.633, 13.936], [-1.192, 2.434, 13.967], [-2.77, 6.899, 15.134], [0.354, 4.726, 15.136], [0.405, 1.543, 16.131], [-2.71, 3.707, 16.115], [1.983, 3.803, 17.257], [-1.088, 5.975, 17.261], [-3.509, 5.814, 17.84], [-0.442, 3.637, 17.836], [-4.994, 3.707, 18.954], [-1.914, 1.564, 18.982], [1.248, 2.706, 19.958], [-1.877, 4.903, 19.981]]}}], "notes_on_the_results": {"notes": ["the search could add or remove atoms at the chemical potentials given, as if from a reservoir, and the interface energy includes what that gained; had the two crystals been their only source, with pure elements left over, the same cells would give 2.08 J/m², or less if those elements reacted in turn"]}, "run_times": ["structure search with the learned potential PET-MAD (104 atoms): 901 s on 16 vCPUs (AMD EPYC).", "r²SCAN relaxation in our DFT code (104 atoms): 95 s on 16 vCPUs (Intel Xeon).", "r²SCAN single point in our DFT code (104 atoms): 298 s on 16 vCPUs (Intel Xeon)."]}